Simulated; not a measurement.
{"step": "AlClF* → AlCl* + F*", "face": "Al₃Ta(110)", "about": "Part of a network of reactions for the thermal atomic layer deposition of Al3Ta on itself. The slab was cut from the crystal at rev-vdW-DF2's lattice (a = 3.846, c = 8.550 Å), and is 8.1 Å thick, with its lowest 57% of atoms held and Al outermost. In rev-vdW-DF2 it had the lowest surface energy of 23 endings of 9 low-index faces that aren't polar, each in its smallest cell, at chemical potentials midway between those of the film's equilibria with its two neighbouring solids. In rev-vdW-DF2's tests of this slab with Cl, CO and an adatom, a finer k-mesh than the energies' moved an energy of adsorption by up to 0.01 eV (0.7%), a wider cell (where the site was the same) by 0.01 eV (0.6%), and more held layers by 0.04 eV (2.3%), where the percentages are of those energies' mean size.", "method": "Plane-wave PAW DFT in our DFT code. rev-vdW-DF2 made the structures and vibrations, from starts that learned potentials proposed, and r²SCAN+rVV10, optB88-vdW and RPBE are single points on those structures. optB88-vdW is close kin to rev-vdW-DF2, so their agreement shows little, and RPBE has no dispersion, so it binds large fragments too weakly. A star marks what is adsorbed. Each fragment is alone in its cell on a clean face, where a film that grows is crowded and rough. Energies are electronic, with no zero-point energy unless they say so. The slab is Al66Ta18, with its lowest 48 atoms held, in a cell of 1.40 nm² by 25 Å, with a dipole correction. Its k-mesh is 2×2 shifted for structures and 3×3 for energies, which are extrapolated from a Gaussian smearing of 0.2 eV. Each energy had a search for lower electronic states. rev-vdW-DF2's also tested for a magnet, and the other methods have spin only where it found one. Wavenumbers are with the slab held still, so by the reduced mass the stretch of a bond to one of its atoms is too low, by up to about half where that atom is much the lighter. Reactants and products are each at their lowest found, and apart, from runs that aren't among those timed here. Atoms count as bonded within 1.22 times the sum of their covalent radii plus 0.1 Å, and hollows of different stacking aren't told apart.", "search": "The learned potential PET-MAD began 18 scans and 40 guesses with the bonds half made, and refined the lowest, which it also tried at 24 other places. Another learned potential climbed from 32 copies of the lowest tops. DFT tried 2 of the lowest paths, and a lower one may exist. Moves between sites and conformers are taken to be faster than the step. One calculator jumped between all these structures, which is the likely cause of any warning on its trajectory's energy.", "known_errors": ["Against 15 barriers of small molecules on Ru, Rh, Ir and NiAl, derived from measurements (three are those of functionals that match molecular beams, one of them RPBE), the mean absolute error was 0.41 eV (46% of the mean size) in rev-vdW-DF2, 0.50 (55%) in r²SCAN+rVV10, 0.35 (39%) in optB88-vdW and 0.16 (18%) in RPBE. On average rev-vdW-DF2 put the 7 from the gas 0.56 eV (77%) too low, the 5 splittings on the surface 0.29 eV (31%) too low and the 3 recombinations 0.28 eV (22%) too high. In rev-vdW-DF2, 29 differences between them of over 0.2 eV (0.87 on average) were 58% off, and 86% had the right sign. So rev-vdW-DF2 missed our pass mark (0.2 eV and 25%, with differences under 50% off and 85% right in sign). RPBE met it. Trends between faces are barely tested. No measured case had a halogen, a precursor or a large ligand, or was on Mo or a silicide.", "In all 26 whole reactions that were checked against tabulated enthalpies (of metal halides, carbonyls and RuO₄), all four methods put the way from the gaseous precursor to the film too far uphill, by a mean 1.6 to 1.9 eV a molecule (47% to 57% of the mean size). Their spread doesn't show this error, and how it's shared among the steps is unknown.", "A random 162 steps were searched again on PET-MAD alone, about three times as hard and from another seed. In rev-vdW-DF2 its top was over 0.1 eV lower (about 14% of a typical barrier) in 24, and that much higher in 11. Only 10 of the lower ones were converged saddles that lead to the products, and those were at most 0.5 eV lower.", "As a test of the program alone, VASP made r²SCAN+rVV10 single points on the same structures for 1099 steps of smaller fragments without spin. Its barriers differed from our DFT code's by a mean 0.004 eV (0.6% of their mean size), and by at most 0.03."], "outcome": "The top is a saddle that was converged on DFT's forces, with a negative curvature along its mode. DFT relaxations from its two sides gave the structures before and after it. Those could stop at 0.05 eV/Å, so either may be a shelf and no true minimum.", "top_above_the_reactants_eV": {"rev-vdW-DF2": 0.66, "r²SCAN+rVV10": 0.75, "optB88-vdW": 0.67, "RPBE": 0.65, "range": "0.10 eV, 15% of their mean size (0.09 eV without RPBE)"}, "reaction_energy_eV": {"rev-vdW-DF2": 0.66, "r²SCAN+rVV10": 0.8, "optB88-vdW": 0.65, "RPBE": 0.64, "range": "0.16 eV, 23% of their mean size (0.15 eV without RPBE)", "signs": "agree"}, "rates": {"about": "By transition-state theory, at kT/h over the highest in free energy of the top and the two sides, with no tunnelling, diffusion or count of equivalent paths. Where two fragments meet, a constant is per site, and is to be multiplied by both coverages. The adsorbate's atoms vibrate harmonically on a rigid slab, with imaginary modes and those under 50 cm⁻¹ raised to that, which understates the entropy of what is loosely bound.", "°C": [200, 300, 400], "forward": {"rev-vdW-DF2_zero_point_change_to_the_top_eV": -0.03, "rev-vdW-DF2_prefactor_over_the_top_at_300_°C_per_s": "8.8e+12", "log10_rate_constant_per_s": {"rev-vdW-DF2": [6.2, 7.4, 8.2], "r²SCAN+rVV10": [4.7, 6.3, 7.4], "optB88-vdW": [6.0, 7.3, 8.1], "RPBE": [6.3, 7.5, 8.3], "range": [1.6, 1.2, 0.9], "range_without_RPBE": [1.5, 1.1, 0.8]}}, "backward": {"rev-vdW-DF2_zero_point_change_to_the_top_eV": -0.01, "rev-vdW-DF2_prefactor_over_the_top_at_300_°C_per_s": "6.7e+12", "log10_rate_constant_per_s": {"rev-vdW-DF2": [13.0, 13.0, 13.0], "r²SCAN+rVV10": [13.0, 13.1, 13.1], "optB88-vdW": [12.8, 12.8, 12.8], "RPBE": [12.9, 12.9, 12.9], "range": [0.2, 0.3, 0.3], "range_without_RPBE": [0.2, 0.3, 0.3]}}}, "in_rev-vdW-DF2": {"apart": {"AlClF*": "Al to 4 Al and 1 Ta; F to 1 Al", "AlCl*": "Al to 4 Al and 1 Ta", "F*": "F to 2 Al"}, "along_the_path": {"before": {"eV_against_the_top_on_the_structures_mesh": -0.65, "parting_Al1–F3_Å": 1.82, "bonded": "Al to 4 Al and 1 Ta; F to 1 Al"}, "top": {"eV_against_the_top_on_the_structures_mesh": 0.0, "parting_Al1–F3_Å": 2.46, "bonded": "Al to 4 Al and 1 Ta; F to 2 Al"}, "after": {"eV_against_the_top_on_the_structures_mesh": -0.06, "parting_Al1–F3_Å": 2.88, "bonded": "Al to 4 Al and 1 Ta; F to 2 Al"}}, "at_the_top": {"bonds_to_the_slab_Å": {"Al1–Ta(s)": [2.55], "Al1–Al(s)": [2.86, 2.93, 2.93, 3.01], "F3–Al(s)": [1.87, 2.19]}, "own_bonds_Å": {"Al1–Cl2": 2.11}, "bader_charge_e": -0.78, "bader_charges_e": {"Al1": 1.0, "Cl2": -0.8, "F3": -0.98}, "work_function_eV": {"clean": 4.01, "with_it": 4.33}, "d_band_centre_of_the_bonded_atoms_when_clean_eV": 0.47, "largest_move_of_a_slab_atom_Å": 0.14, "wavenumbers_cm-1": "118i 26 65 95 125 158 190 370 550", "structure_Å": "Al1 0.00 0.00 1.31; Cl2 -0.15 0.24 3.40; F3 0.30 -2.43 1.50; Ta(s) 0.08 -0.07 -1.24; Al(s) -1.30 2.19 0.00; Al(s) 1.49 -2.30 0.07; Al(s) 1.47 2.17 0.01; Al(s) -1.31 -2.27 0.01"}}, "notes": ["In r²SCAN+rVV10 the top lies below the reactants or the products, so the barrier is only the rise to the higher of those."], "run_times": ["a search for a fragment's poses with the learned potential PET-MAD (87 atoms): 358 s on 16 vCPUs (AMD EPYC).", "a search for a step's saddles with the learned potential PET-MAD (87 atoms): 686 s on 16 vCPUs (AMD EPYC).", "rev-vdW-DF2 search for a saddle and its ends in our DFT code, with the learned potential PET-MAD choosing the steps (87 atoms): 379 s on 16 vCPUs (AMD EPYC).", "rev-vdW-DF2 relaxation of a slab in our DFT code (84 atoms): 35 s on 16 vCPUs (AMD EPYC).", "rev-vdW-DF2 single point on a slab in our DFT code, with a search for lower electronic states, 3 runs (84 to 87 atoms): 18 to 240 s each on 16 vCPUs (AMD EPYC).", "r²SCAN+rVV10 single point on a slab in our DFT code, with a search for lower electronic states, 2 runs (84 to 87 atoms): 126 to 141 s each on 16 vCPUs (AMD EPYC).", "optB88-vdW single point on a slab in our DFT code, with a search for lower electronic states, 2 runs (84 to 87 atoms): 29 to 52 s each on 16 vCPUs (AMD EPYC).", "RPBE single point on a slab in our DFT code, with a search for lower electronic states, 2 runs (84 to 87 atoms): 28 to 41 s each on 16 vCPUs (AMD EPYC).", "searches for saddles and their ends with a learned potential, and not DFT (87 atoms): 10 s on one shared H100.", "rev-vdW-DF2 force constants of an adsorbate by finite differences in our DFT code (87 atoms): 204 s on 16 vCPUs (AMD EPYC)."]}